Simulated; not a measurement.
{"formula": "Fe2CuGe2", "space_group": "Pmma", "property": "optical response and colour of a metal", "method": {"name": "r²SCAN", "program": "dft", "known_error": "In our tests on 21 metals, its reflectance near 633 nm missed the measured one by 4 percentage points in the median, but by 19 to 28 in copper, TiN and AuAl₂, and in an earlier test by 38 in VN."}, "notes": ["The spectrum is that of independent particles, without local fields or spin–orbit coupling. The free electrons' damping isn't calculated, but taken as 0.1 eV. The transitions between bands are smeared by 0.1 eV, and their lifetimes, which would smooth peaks and dips, are left out.", "A reflectance is a flat surface's at normal incidence, and the colour is that of its mirror reflection in daylight. They and ε are means over polarisations. The film is free-standing and has that mean ε, and the sunlight is AM1.5G. The sphere is far smaller than the wavelength, and a value for a range is a mean over photon energy. The dip is the lowest clear local minimum from 390 to 750 nm, and its place is only rough.", "r²SCAN puts the filled d bands of Cu too high, so any transitions from them begin too low, in a true metal by some tenths of an eV. These are the figures of the magnetic order that is given, and can change much with that order. The plasma energy and colour can be far off if the moments are false.", "The lowest plasmon is taken as the first energy at which ε₁ rises through zero with an ε₂ under 2, or under 5 if that zero is sharp. The strongest peak of energy loss can lie far higher. Over 8 eV ε₁ often grazes zero, so the plasmon can be many eV wide, and another zero could have counted. Its energy hasn't been tested against measurement.", "The remaining notes are on the crystal's structure and ground state.", "r²SCAN puts the magnetic metals Cr, Fe and Co too low in energy beside many of their compounds, so one that has been made can seem unstable, most of all where that element is among its competing phases.", "r²SCAN can give a metal moments that are too large, or that the real one lacks, and can choose the wrong order."], "caution": "The crystal's structure or ground state is in some doubt; see the notes after the results.", "structure": {"cell": {"a": 4.918, "b": 3.97, "c": 6.92}, "sites": [["Fe", "2a", 0, 0, 0], ["Fe", "2e", 0.25, 0, 0.3447], ["Cu", "2d", 0, 0.5, 0.5], ["Ge", "2e", 0.25, 0, 0.6913], ["Ge", "2f", 0.25, 0.5, 0.1356]], "relaxed_in": "r²SCAN", "starting_structure": "a measured one from the Crystallography Open Database"}, "values": {"unscreened_plasma_energy_of_free_electrons_eV": 2.22, "least_unscreened_plasma_energy_over_polarisations_eV": 2.06, "polarisation_of_plasmon_and_onset": "along b", "lowest_plasmon_eV": 18.36, "interband_onset_eV": null, "reflectance_percent": {"450 nm": 54, "550 nm": 54, "633 nm": 51, "650 nm": 51}, "permittivity_at_633_nm": {"ε1": 13, "ε2": 23}, "dip_in_reflectance": {"wavelength_nm": 700, "reflectance_percent": 49}, "interband_ε2": {"0.5 eV": 36, "0.75 eV": 33, "1 eV": 30, "1.25 eV": 28, "1.5 eV": 24, "2 eV": 24, "3 eV": 17, "5 eV": 9.2}, "colour_CIELAB": {"L*": 78, "a*": -1, "b*": 0, "C*": 1}, "sunlight_absorbed_by_an_opaque_piece_percent": 47, "daylight_through_a_10_nm_film_percent": 17, "width_of_hyperbolic_range_eV": 0.0, "absorption_of_a_small_sphere_in_water_um2_per_um3": {"400 to 700 nm": 11, "700 to 1350 nm": 4.2}, "mean_interband_ε2_from_800_to_2500_nm": 30}, "ground_state": {"method": "r²SCAN", "program": "dft", "energy_above_hull_meV_per_atom": 52, "magnetic_order": "antiferromagnetic"}, "notes_on_the_results": {"notes": ["The free electrons' plasma energy is 2.22 eV (2.1 along a, 2.3 along b and 2.3 along c). The plasmon is given for light polarised along b, where the crystal conducts best. That polarisation's ε₁ first rises through zero at 0.33 eV, but with an ε₂ of 45 that is too damped to count as a plasmon. The lowest zero that is sharp, or has little loss, is the plasmon at 18.36 eV.", "Up to 8 eV, the mean ε₂ of the transitions between bands has a local peak of 26 at 2.2 eV. For light polarised along b, the ε₂ of the transitions between bands is already over 1 at 0.3 eV, the lowest energy that is looked at, so no onset is given. A clear window, in which it stays under 1 just above the plasmon, is looked for only where the plasmon lies under 5 eV.", "At 633 nm, depending on the polarisation, it reflects 50% along a, 54% along b and 50% along c, a contrast of 3 points by the unrounded values.", "The absorption of a small sphere of it in water has no strong, clear peak between 0.5 and 5 eV, but rises to 51 μm² per μm³ by 5 eV. The sphere's plasmon needs ε₁ near −3.5 and a small ε₂.", "From 2.30 eV to 3.74 eV, ε₁ is negative for one polarisation and positive for another, and that is the widest of several such stretches. But to count as hyperbolic it has to be larger in size than ε₂ in both, and no such range is 0.05 eV wide. Within that stretch it comes nearest at 2.63 eV, where ε is 5.2 + 20i along a, −6.0 + 21i along b and 6.1 + 22i along c.", "The remaining notes are on the crystal's structure and ground state.", "Against the structure on which the magnetic orders were first compared, the lowest one's relaxation strains the crystal by up to 2.6% and shifts atoms by up to 0.12 Å."]}, "run_times": {"this_property": ["r²SCAN single point with independent-particle optics (20 atoms, 320 k-points, 125 empty bands, spin-polarised): 2.3 h on 16 vCPUs (Intel Xeon)."]}}